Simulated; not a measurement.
{"formula": "SrAu6In4", "space_group": "P-6", "property": "surface energy and work function", "of": {"face": "(1 0 -1 0)", "terminations": ["half a plane of Au, with Au at 0.15 Å and In at 0.71 Å beneath it as cut", "half a plane of Au, with Au at 0.94 Å, In at 1.40 Å, In at 1.88 Å, Au at 2.37 Å, Au at 3.27 Å and Sr at 4.16 Å beneath it as cut"]}, "method": {"name": "r²SCAN on a slab", "program": "dft", "known_error": "In our r²SCAN tests, work functions were 0.2 eV too low on average and up to 0.7 (37 faces of 16 crystals), and five elements' mean surface energies within 21% of measurement; compounds' are untested."}, "notes": ["The surface stress is rough: in our test on one face of a metal, it went from 0.8 to 1.9 N/m with the mesh and the thickness.", "The cut leaves half of one plane on each side, and a face that ends in a whole plane can have very different values.", "The cut breaks 23.9 Au–In (2.67 to 3.08 Å), 8.4 Au–Au (2.85 to 2.95 Å), 5.6 In–In (3.32 Å) and 2.8 Sr–Au (3.54 Å) bonds per nm², for the two new faces together.", "The slab's two sides differ, so its energy and stress are their means, and any pair of numbers is in the order of the terminations.", "The slab is bare and stoichiometric. A learned potential (PET-OMat) chose its cut and starting positions, from which r²SCAN relaxed it, with its middle held. A reconstruction may have been missed, and no other thickness was tried.", "The values leave out spin–orbit coupling."], "values": {"mean_surface_energy_J_per_m2": 0.73, "work_function_eV": [4.23, 4.35], "mean_tensile_surface_stress_averaged_over_directions_N_per_m": 0.2, "outer_atoms_move_out_from_slab_middle_A": [{"Au": -0.4}, {"Au": -0.93}]}, "structure": {"cell": {"a": 7.885, "c": 4.509}, "sites": [["Sr", "1a", 0, 0, 0], ["Au", "3j", 0.4711, 0.1013, 0], ["Au", "3k", 0.1292, 0.3914, 0.5], ["In", "1c", "1/3", "2/3", 0], ["In", "3k", 0.404, 0.2871, 0.5]], "relaxed_in": "r²SCAN", "starting_structure": "a calculated one from the Alexandria database", "slab": {"atoms": 44, "thickness_A": 13.7, "surface_cell": {"a": 7.89, "b": 9.02, "gamma": 90.0}}}, "ground_state": {"method": "r²SCAN", "program": "dft", "energy_above_hull_meV_per_atom": 34, "magnetic_order": "none"}, "notes_on_the_results": {"notes": ["Another cut of this face gives 0.65 J/m², as the mean of its two sides."]}, "run_times": {"this_property": ["The learned potential PET-OMat, first guess at the structure, which DFT may not use (11 atoms): 11 s on 4 vCPUs (AMD EPYC).", "The learned potential PET-OMat, screening and relaxations of candidate slabs, 3 runs (at most 112 atoms): from 77 s (1 face) to 3.8 min (14 faces) on 16 vCPUs, summing to 6.7 min.", "r²SCAN relaxation in a fixed cell, 5 runs (cell with vacuum): from 74 s (33 atoms, 25 k-points, 5 steps) to 8.9 min (66 atoms, 16 k-points, 6 steps) on 16 vCPUs (Intel Xeon), summing to 17 min.", "r²SCAN single point, 10 runs: from 24 s (11 atoms, 735 k-points) to 6.8 min (66 atoms, 24 k-points, cell with vacuum) on 16 vCPUs (Intel Xeon), summing to 21 min.", "Together these used 12 vCPU-hours.", "These runs were for 5 cuts of its faces together."]}}